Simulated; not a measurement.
{"formula": "CsNa8B21O36", "space_group": "I-4", "property": "point defect", "of": {"defect": "O vacancy", "site": ["O", "8g", 0.1034, 0.7909, 0.9629]}, "method": {"name": "r²SCAN supercell at one k-point, searched from several starting structures in PBEsol, corrected for its size, and set against HSE06's band edges", "program": "VASP 6.6.1, with our DFT code for the band edges and the permittivity, and pydefect 0.10.1 for the correction", "known_error": "Seven anion vacancies' levels were 0.6 eV from measured ones on average; formation energies were 0.5 eV off for Schottky and Frenkel pairs, nearly all in halides, and a like calculation of neutral oxygen vacancies was 0.8 eV off."}, "notes": ["The remaining notes are on the crystal's structure and ground state.", "The gap in r²SCAN is typically 20 to 30% too narrow, by our tests."], "caution": "Some of these results are doubtful; see the notes after them.", "values": {"host_band_gap_eV": 6.55, "stable_charges": [2, 0], "further_charges_may_be_stable": true, "transition_levels": [{"charges": "+2/0", "above_valence_band_eV": 3.84, "below_conduction_band_eV": 2.71}], "formation_energy_with_fermi_level_at_valence_band_top_eV": {"+2": -6.0, "+1": -1.66, "0": 1.68}, "formation_energy_with_fermi_level_in_mid_gap_eV": 0.55, "growth_for_these_energies": {"favours_the_defect": "most", "chemical_potentials_from_elements_at_0_K_eV": {"O": -4.34}, "in_equilibrium_with": ["solid Na₂B₄O₇ from the Materials Project", "solid Cs₂Na₂B₁₀O₁₇ from the Materials Project", "solid B₆O from the Materials Project"]}, "opposite_growth": {"chemical_potentials_from_elements_at_0_K_eV": {"O": -1.1}, "in_equilibrium_with": ["O₂ gas at 1000 K and 1 bar"], "adds_to_formation_energy_eV": 3.24}}, "structure": {"cell": {"a": 15.045, "c": 6.599}, "sites": [["Cs", "2a", 0, 0, 0], ["Na", "8g", 0.1025, 0.3925, 0.9528], ["Na", "8g", 0.1734, 0.2119, 0.262], ["B", "2c", 0, 0.5, 0.25], ["B", "8g", 0.0177, 0.7851, 0.4811], ["B", "8g", 0.0463, 0.7374, 0.8413], ["B", "8g", 0.0878, 0.6135, 0.0722], ["B", "8g", 0.1044, 0.2131, 0.7226], ["B", "8g", 0.1182, 0.7688, 0.1728], ["O", "8g", 0.0258, 0.4225, 0.3735], ["O", "8g", 0.0414, 0.8021, 0.2892], ["O", "8g", 0.0501, 0.2436, 0.8709], ["O", "8g", 0.0559, 0.6407, 0.8878], ["O", "8g", 0.0708, 0.1952, 0.5305], ["O", "8g", 0.0722, 0.7503, 0.626], ["O", "8g", 0.1034, 0.7909, 0.9629], ["O", "8g", 0.1286, 0.6708, 0.2031], ["O", "8g", 0.193, 0.2024, 0.7541]], "relaxed_in": "r²SCAN", "starting_structure": "a calculated one from the Open Quantum Materials Database"}, "ground_state": {"method": "r²SCAN", "program": "our DFT code", "energy_above_hull_meV_per_atom": 0, "magnetic_order": "none"}, "notes_on_the_results": {"notes": ["Charges from +2 to 0 were calculated, in a supercell of 132 atoms whose images lie 11.1 Å apart. There, at one mean-value k-point, away from Γ, VASP relaxed nine defect structures with PBEsol, and then, with r²SCAN, the best at each charge that the defect held. A relaxation stops, often at its first step in the second functional, once it is predicted to gain under 4 meV more in the first or 8 meV in the second, and that gain is counted. One that runs out of steps may have up to 50 meV left. The size correction (after Kumagai and Oba) uses a static permittivity of 7.7 to 8.4 by axis. Of three sites it is on the one that is lowest at a charge of +2, by 1.53 and 2.29 eV in PBEsol. Its other charges were started only there, and on another site its levels may differ. Of the nine sites that O has, only three were calculated.", "Aligned by the mean electrostatic potential, HSE06's valence-band top lies 0.90 eV below r²SCAN's, and its conduction-band bottom 0.18 eV above r²SCAN's, whose gap is 5.48 eV with the supercell's settings. Unless it is said below, a deep level stays put while those edges move, so its depth changes by that edge's shift.", "The level (+2/0) takes more than one electron at once (negative U), and there the charge +1 lies 0.50 eV higher.", "At a charge of +2, its 2 nearest B (at first 1.43 Å away) move about 0.55 Å outwards. At a charge of 0, its 2 nearest B (at first 1.43 Å away) move about 0.2 Å inwards.", "No run was made at a negative charge, since the search stops where PBEsol shows no level of the defect's own for more electrons, so such a state isn't ruled out.", "O₂ is taken as no richer than at 1000 K and 1 bar, and all else is at 0 K. With the Fermi level less than 3.00 eV above the valence-band top its energy is below zero, so it would form until it had pushed the Fermi level back.", "HSE06 often makes so wide a gap too narrow, by a few tenths of an eV or, in the widest, by over 2 eV, so levels may lie further from one edge or both than is given, and one just inside the true gap may be missed. The edges' error also passes into the formation energies of charged states, and of those with a shallow or localised carrier."]}, "run_times": {"this_property": ["Our DFT code, r²SCAN single point (66 atoms, 24 k-points): 8 s on 16 vCPUs (AMD EPYC).", "Our DFT code, HSE06 single point (66 atoms, 3×3×3 k-mesh): 4.5 min on 32 vCPUs (Intel Xeon).", "Our DFT code, r²SCAN single point with band energies (66 atoms, 24 k-points, bands at 4 k-points): 14 s on 16 vCPUs (AMD EPYC).", "Our DFT code, r²SCAN DFPT Γ-point phonons, permittivity and Born charges with their ground state (66 atoms, 24 k-points): 1.9 h on 16 vCPUs (AMD EPYC).", "pydefect, finite-size charge corrections, 8 runs: 2 to 3 s each on 4 vCPUs, summing to 20 s.", "Its runs, timed or not, include those on the perfect crystal, and any on an element, but not those behind its hull of competing phases."]}}